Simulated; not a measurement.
{"property": "adsorption energy beyond DFT", "adsorbate": "AlCl3", "adsorbate_name": "aluminium trichloride", "adsorbate_formula": "AlCl3", "surface": "bare cubic TaN(100), distorted", "series": ["Adsorption of the methylaluminium chlorides on bare cubic TaN(100), distorted, changing the number of Cl", "Adsorption of compounds of Al on bare cubic TaN(100), distorted, changing the ligands", "Adsorption of the compounds MCl3 on bare cubic TaN(100), distorted, changing the central atom M", "Adsorption of AlCl3 on the bare (100) faces of cubic nitrides and carbides, changing the compound"], "definition": "The energy of the slab with one adsorbate, less those of the relaxed clean slab and the free adsorbate, so that a negative one means binding. It has no zero-point, thermal or spin–orbit term.", "slab": "The slab was cut from the bulk crystal, with 3 atomic layers. The lowest is held at the bulk's places. The best arrangements from annealing with the learned potential PET-MAD-S were at most 0.01 eV lower in DFT. Its cell has 48 Ta and 48 N, and one adsorbate on one side, which is 0.65 per nm².", "structures": "A value beyond DFT is from single points on r²SCAN+rVV10's lattice and structures, and not at its own minimum. The structure with the adsorbate is the lowest found in which it stays whole, from poses that learned potentials proposed. Its Al is bonded to 1 N of the surface; 2 of its Cl are each bonded to 1 Ta of the surface.", "methods": {"RPA": "Exact exchange and the RPA's correlation on PBEsol's orbitals, with PAW, cutoffs of 570 eV for the orbitals and 200 eV for the response, and the DFT code's own corrections for that cutoff and for the mesh. It takes the whole slab, without spin, in a cell 22 Å high, with a shifted 2×2 mesh, and the free adsorbate in a box. The slab has Fermi–Dirac smearing of 0.1 eV.", "the functionals": "Plane-wave PAW DFT, with a dipole correction and Gaussian smearing of 0.2 eV, extrapolated to none. r²SCAN+rVV10 relaxed the slabs at a cutoff of 570 eV with a Γ-centred 3×3 mesh. rev-vdW-DF2 and vdW-DF2 each relaxed the lowest structure and its references again, with no search of its own (so a looser form may be lower in it) and with the slab scaled to its own lattice, at 510 eV (570 for vdW-DF2). The free adsorbate is in a box, at Γ with 0.01 eV of smearing. The DFT code's cutoffs are the middle of a smooth edge, and its single points have its search for lower electronic states. The slab's runs have no spin."}, "known_errors": {"beyond DFT": "This sort of face and adsorbate is unchecked against measurements. In tests of convergence alone, a finer mesh or a higher response cutoff moved the RPA by 0.01 eV (1%) on average.", "the functionals": "Against 5 measured energies of small molecules on RuO₂, IrO₂ and TiN, r²SCAN+rVV10 failed our check. It missed them by 0.47 eV on average (41% of their mean), mostly binding too strongly. The other methods' errors in the energies were 31% in rev-vdW-DF2, 17% in vdW-DF2 and 36% in RPBE. None of those adsorbates had Al or Cl. Against the RPA on its own structures, on Cu, Ru, Mo and TiN, r²SCAN+rVV10 bound molecules more strongly by 0.42 eV on average (44%, in 38 cases), and atoms and radicals by 0.45 eV (12%, in 17). rev-vdW-DF2 did so by 21% and 13%. In 70 random cases, two searches that were at least as thorough as this one differed by over 0.05 eV in five (by up to 1.2 eV, or about 50%), and in a sixth only one of them found a minimum with the molecule whole. So a lower structure is missed in a few per cent or more. In 25 cases, 1.3 to 2 times the area moved the energy by 0.02 eV on average (1%), and 0.19 at most. On ten metallic faces two more held layers moved CO's and O's energies by 0.06 eV on average (2%), and by 0.13 at most. "}, "notes": ["Real cubic TaN has vacancies. This perfect, thin slab distorts, which lifts one top N in four and lowers the energy by about 0.17 eV for each top Ta. That pattern is this cell's, not a measured one, and an adsorbate can change it.", "The energies count from a single molecule, but its vapour can be largely dimers or larger clusters, from which it would bind less strongly.", "The energies here count from a higher, metastable form."], "adsorption_energy_eV": {"RPA": -3.07, "r²SCAN+rVV10": -3.39, "rev-vdW-DF2": -2.98}, "agreement": "All the methods agree on the sign.", "structure": {"about": "In Å, from the slab's nearest atom, with z along the outward normal.", "cell_ang": [[12.409, 0.0, 0.0], [0.0, 12.409, 0.0], [0.0, 0.0, 26.0]], "adsorbate": ["Al 0.54 0.00 1.75", "Cl 1.90 1.74 1.71", "Cl -0.81 0.00 3.35", "Cl 1.90 -1.74 1.71"], "nearest_atoms_of_the_slab": ["N 0.00 0.00 0.00", "Ta 1.60 1.52 -0.92", "Ta 1.60 -1.52 -0.92", "N 3.24 3.10 -0.92", "N 3.24 -3.10 -0.92", "N 0.07 -3.11 -0.62", "N 0.07 3.11 -0.62", "N 3.28 0.00 -0.86", "Ta -1.30 1.47 -0.97", "Ta -1.30 -1.46 -0.97"]}, "run_times": ["the RPA on PBEsol's orbitals, in the DFT code, 2 runs (96 to 100 atoms): 456 to 468 s each on one H200.", "the RPA on PBEsol's orbitals, for the free adsorbate, in the DFT code (4 atoms): 21 s on one H100."]}